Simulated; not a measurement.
{"formula": "K2NaMgBr5", "space_group": "Cmc2_1", "property": "spin–orbit splittings at the band edges", "method": {"name": "r²SCAN with spin–orbit coupling", "program": "dft", "known_error": "In our tests on 11 semiconductors with no atom heavier than tellurium, r²SCAN's split-off energies were typically 5% under the measured ones (in Carrier and Wei, arXiv:cond-mat/0403409), while its gaps are usually too narrow, and its spin splittings have had only one test against measurement (Sakano et al., arXiv:1205.3005)."}, "notes": ["The bands, and so the gap, were made self-consistent with spin–orbit coupling, with no atom moved.", "Coordinates of k are in the reciprocal axes of the conventional cell.", "The remaining notes are on the crystal's structure and ground state.", "The gap of a halide in r²SCAN+rVV10 is typically 25 to 35% too narrow, by our tests."], "values": {"r²SCAN_gap_without_the_coupling_eV": 4.62, "r²SCAN_gap_with_the_coupling_eV": 4.5, "valence_top_at": "near k = (0.01, 0.13, 0.02)", "conduction_bottom_at": "Γ", "valence_spin_splitting_meV": 23, "valence_spin_splitting_coefficient_α_eV_Å": 0.24, "conduction_spin_splitting_meV": 0, "conduction_spin_splitting_coefficient_α_eV_Å": "under 0.05"}, "structure": {"cell": {"a": 4.317, "b": 18.042, "c": 13.706}, "sites": [["K", "4a", 0, 0.1096, 0], ["K", "4a", 0, 0.1522, 0.3787], ["Na", "4a", 0, 0.2131, 0.6687], ["Mg", "4a", 0, 0.4739, 0.2456], ["Br", "4a", 0, 0.0471, 0.6473], ["Br", "4a", 0, 0.2822, 0.0298], ["Br", "4a", 0, 0.3316, 0.31], ["Br", "4a", 0, 0.3791, 0.6906], ["Br", "4a", 0, 0.4848, 0.9202]], "relaxed_in": "r²SCAN+rVV10", "starting_structure": "a calculated one from the Alexandria database"}, "ground_state": {"method": "r²SCAN+rVV10", "program": "dft", "energy_above_hull_meV_per_atom": 30, "magnetic_order": "none"}, "notes_on_the_results": {"notes": ["Without the coupling, neither edge is a threefold level that lies clear of the other bands, so no split-off energy is given.", "Spins at the valence edge: the band's two branches lie 23 meV apart. The edge lies 0.048 Å⁻¹ from Γ, where time reversal makes them meet, and 3.8 meV higher than the band there. Near Γ they part by 2αk, with a linear coefficient α of 0.24 eV Å along [0 1 0] and next to nothing across it. The spins keep mostly to one axis, along [1 0 0]. Their component along it makes up 100% of their squared length, with each direction of k weighted by its splitting squared. Rashba's pattern makes up 53% of the spins' squared length, with the same weights.", "Spins at the conduction edge: the band's two branches lie within 1 meV of each other. Near Γ they have no splitting that is linear in k, or one with a coefficient under 0.05 eV Å. The fit gives about 0.021, which is too small to be resolved here."]}, "run_times": {"this_property": ["r²SCAN single point, 2 runs (18 atoms): 16 s (20 k-points) and 23 s (80 k-points) on 4 vCPUs.", "r²SCAN single point with band energies (18 atoms, 20 k-points, bands at 55 k-points): 18 s on 16 vCPUs (Intel Xeon).", "r²SCAN single point with band energies (18 atoms, 20 k-points, bands at 15 k-points): 36 s on 4 vCPUs (Intel Xeon).", "r²SCAN+SOC single point with band energies (18 atoms, 20 k-points, with a search for the band edges over many further k-points): 2.3 min on 16 vCPUs (Intel Xeon).", "Together these used 47 vCPU-minutes."]}}